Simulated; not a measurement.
{"formula": "Cs2Mn3S4", "space_group": "Ibam", "property": "lattice thermal conductivity", "of": {"temperature_K": 600}, "method": {"name": "the phonons' Boltzmann equation with three-phonon, four-phonon and isotope scattering but none by spins, and wave-like tunnelling between branches, on forces from r²SCAN+rVV10", "program": "The DFT code, phono3py 4.13 and FourPhonon 1.3, with our own scripts for the force constants", "known_error": "In our tests near 300 K, some in PBEsol, crystals that were too anharmonic for this method or had imaginary modes came out at 0.3 to 4 times the measured value."}, "notes": ["The forces are those of the antiferromagnetic state that was calculated, at 0 K. Heat that the spins carry is left out, and so is their scattering of phonons. That scattering would lower the lattice's part, above all where the spins are disordered. In our test at 300 K, MnF₂, MnO and MnTe, and NiO and Fe₂O₃ with a U, came out at 0.7 to 1.4 times their measured conductivities, but Cr₂O₃ at 3.4 times.", "An element's sites are numbered in the order in which the structure lists them.", "Wavevectors q are in the reciprocal axes of the conventional cell.", "The remaining notes are on the crystal's structure and ground state.", "Without a U, the gap in r²SCAN+rVV10 of a compound with moments on an open d shell can be several times too narrow.", "r²SCAN+rVV10 can choose the wrong magnetic order, or give one to a crystal that really has none."], "caution": "Some of these results are doubtful; see the notes after them.", "values": {"conductivity_W_per_m_K": null}, "structure": {"cell": {"a": 5.802, "b": 11.371, "c": 14.058}, "sites": [["Cs", "8j", 0.2331, 0.3797, 0], ["Mn", "4a", 0, 0, 0.25], ["Mn", "8g", 0, 0.262, 0.25], ["S", "16k", 0.2263, 0.1329, 0.1543]], "relaxed_in": "r²SCAN+rVV10", "starting_structure": "a measured one from the Crystallography Open Database"}, "ground_state": {"method": "r²SCAN+rVV10", "program": "dft", "energy_above_hull_meV_per_atom": 0, "magnetic_order": "antiferromagnetic"}, "notes_on_the_results": {"notes": ["The conductivity isn't settled, since in displacements as large as thermal motion's at 600 K the cubic forces are 31.7% of the harmonic ones, and we trust force constants of the lattice at rest only up to 30%. Its phonons' widths are on average 3.8% of their frequencies. The fitted force constants give no imaginary phonon.", "The solution itself came to 0.97 W/(m K), as a mean over directions. That and the figures below may be far off, and count as no values. In our tests, crystals that were too anharmonic mostly came out at 0.4 to 0.9 times their measured conductivities, but CuI at 4 times. The force constants were fitted to the forces in 78 randomly displaced supercells, with Born charges found by perturbation theory with PBEsol+U, on the crystal as relaxed in that, with a U of 3.9 eV on Mn.", "By direction, the solution came to 1.13 W/(m K) along a, 1.04 along b and 0.74 along c.", "The heat capacity is 1.58 MJ/(m³ K). In displacements as large as classical thermal motion's, the cubic forces are 32% of the harmonic ones. The strongest bonds set that figure, which says little of a loosely held atom. Over all the modes, most of which carry little heat, the phonons' widths are on average 3.8% of their frequencies. Four-phonon collisions make 17% of the scattering of those that carry the heat.", "Half of the heat is carried by phonons below 35 cm⁻¹, and nine tenths below 133, in a spectrum that reaches 339 and whose widest gap runs from 243 to 279. Half is carried by free paths of over 13 nm, in modes that hold 0.94% of the heat capacity. Half is carried by phonons that are faster than 1.9 km/s, and half by those that live longer than 5.9 ps. These medians follow whichever modes still carry the heat, so more scattering can raise them.", "By frequency, in steps of 20 cm⁻¹ from zero, the shares of the heat are 18, 37, 16, 6, 6, 4, 5 and 3%, with 5% above 160. By branch, counted from the lowest at each wavevector, the first 6 carry 24, 16, 23, 4, 2 and 1%, and the other 48 together 30%.", "These are the 8 modes with the largest shares of the heat on this mesh of 450 wavevectors, each with its number of equivalent wavevectors, its frequency, speed and lifetime, and their joint share: branch 3 at q = (0, 0, 1/5), ×2, 17 cm⁻¹, 3.5 km/s, 50 ps, 4.4%; branch 3 at q = (0, 1/5, 0), ×2, 22 cm⁻¹, 3.7 km/s, 24 ps, 3.1%; branch 1 at q = (0, 1/5, 1/5), ×4, 15 cm⁻¹, 1.9 km/s, 44 ps, 2.6%; branch 3 at q = (1/9, 1/5, 0), ×4, 33 cm⁻¹, 3.5 km/s, 12 ps, 2.5%; branch 1 at q = (0, 1/5, 0), ×2, 13 cm⁻¹, 2.2 km/s, 48 ps, 2.2%; branch 3 at q = (1/9, 0, 0), ×2, 24 cm⁻¹, 3.6 km/s, 16 ps, 2.1%; branch 3 at q = (1/9, 1/5, 1/5), ×8, 37 cm⁻¹, 3.4 km/s, 6.0 ps, 2.0%; branch 1 at q = (1/9, 1/5, 2/5), ×8, 26 cm⁻¹, 1.9 km/s, 22 ps, 1.9%. The modes nearest Γ also stand for the longer waves that the mesh misses, so their shares, and those of the lowest frequencies, depend on the mesh. The four-phonon rates are sampled at random, so the lifetime and share of a mode that is scattered mostly that way can be far off.", "It would be 20% higher without four-phonon scattering, the same with one isotope of each element, and 1% lower by relaxation times, which treat every collision as resisting the flow. Tunnelling between modes gives 16% of it, or 0.16 W/(m K), which is left out of the shares of the heat above. Our own correction for the longest sound waves, which phono3py's mesh samples poorly, gives 11% of the conductivity. In grains of 100 nm, whose walls scatter every phonon, it is 0.81 W/(m K), or 84% as much. That includes 0.16 W/(m K) of tunnelling, which was calculated again with the walls' scattering added to the modes' widths. Of the heat in those grains, tunnelling aside, half is carried below 42 cm⁻¹ and nine tenths below 141, and the lowest three branches carry 56%. With tunnelling, the conductivity within such a grain is 1.00 W/(m K) along a, 0.87 along b and 0.58 along c. Tunnelling isn't calculated again for the mean values without four-phonon scattering and with one isotope of each element, but is held at 0.16 W/(m K).", "By the fitted force constants, the lowest optical mode at Γ is 54 cm⁻¹, with 74% of its kinetic energy on Cs and 16% on Mn (12% on Mn2); and the lowest mode of the waves that double the cell, at q = (0, 1/2, 1/2), is 34 cm⁻¹, with 59% of its kinetic energy on Cs, 22% on Mn (15% on Mn2) and 19% on S. Under 40 cm⁻¹ the fit can be off by tens of cm⁻¹, and can hide a weak instability. A mode can be low because its atoms are heavy, so these shares needn't show which atom is held most loosely.", "A separate calculation of its harmonic spectrum, by frozen waves, found no imaginary mode at its own wavevectors.", "The remaining notes are on the crystal's structure and ground state.", "Only estimates put some other structures of this formula higher, so one may still be lower. They rest partly on a stored DFT result in the DFT code's r²SCAN, shifted by a fit to the scale of the DFT code's r²SCAN+rVV10, and partly on a structure that a learned potential relaxed, and DFT didn't."]}, "run_times": {"this_property": ["Drawing of randomly displaced supercells: 2 s on 4 vCPUs (AMD EPYC).", "r²SCAN+rVV10 single point, 82 runs (spin-polarised): from 12 s (54 atoms, 4 k-points) to 96 s (90 atoms, 9 k-points) on 16 vCPUs, summing to 49 min.", "PBEsol+U single point, 2 runs (18 atoms, spin-polarised): 26 s (24 k-points) and 46 s (80 k-points) on 4 vCPUs (AMD EPYC).", "PBEsol+U relaxation (18 atoms, 24 k-points, spin-polarised, 5 steps): 16 s on 16 vCPUs (AMD EPYC).", "PBEsol+U single point with band energies, 2 runs (18 atoms, 80 k-points, spin-polarised): 32 s (bands at 42 k-points) and 37 s (bands at 58 k-points) on 16 vCPUs (AMD EPYC).", "PBEsol+U DFPT permittivity and Born charges with their ground state (18 atoms, 45 k-points, further k-points of its own for the field's response, spin-polarised): 64 s on 16 vCPUs (AMD EPYC).", "phono3py and FourPhonon, phonon Boltzmann transport with three-phonon scattering and randomly sampled four-phonon processes, after a fit of force constants to given forces (18 atoms, 450 three-phonon q-points): 4.5 min on 16 vCPUs (AMD EPYC).", "Together these used 15 vCPU-hours."]}}